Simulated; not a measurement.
{"formula": "YAlSe3", "space_group": "Ama2", "property": "electric field gradients and quadrupole couplings", "method": {"name": "r²SCAN+rVV10", "program": "dft", "known_error": "In our tests on 74 crystals, 83 quadrupole couplings of various elements lay typically 10% from the measured ones, and within 25% four times in five, though small ones can be far off."}, "notes": ["The gradients are for atoms at rest. Vzz is the tensor's principal value of largest size. A coupling is the size of eQVzz/h, for the isotope's tabulated quadrupole moment Q (Stone, IAEA, INDC(NDS)-0833, 2021). A site's number counts its element's sites in the structure's order.", "The remaining notes are on the crystal's structure and ground state.", "The gap in r²SCAN+rVV10 is typically 20 to 30% too narrow, by our tests."], "caution": "The crystal's structure or ground state is in some doubt; see the notes after the results.", "values": {"sites": {"Y": {"Vzz_1e21_V_per_m2": 2.38, "asymmetry": 0.71}, "Al": {"Vzz_1e21_V_per_m2": 1.28, "asymmetry": 0.57, "Vzz_axis": "at 83° to its shortest bond (to Se)", "isotope": "27Al", "quadrupole_coupling_size_MHz": 4.54, "highest_NQR_line_MHz": 1.29}, "Se1": {"Vzz_1e21_V_per_m2": 16.5, "asymmetry": 0.64}, "Se2": {"Vzz_1e21_V_per_m2": 9.96, "asymmetry": 0.78}, "Se3": {"Vzz_1e21_V_per_m2": 14.7, "asymmetry": 0.22}}}, "structure": {"cell": {"a": 4.005, "b": 21.856, "c": 6.589}, "sites": [["Y", "4b", 0.25, 0.1692, 0], ["Al", "4b", 0.25, 0.3805, 0.0677], ["Se", "4b", 0.25, 0.0718, 0.7078], ["Se", "4b", 0.25, 0.2807, 0.2311], ["Se", "4b", 0.25, 0.3914, 0.7138]], "relaxed_in": "r²SCAN+rVV10", "starting_structure": "a calculated one from the Alexandria database"}, "ground_state": {"method": "r²SCAN+rVV10", "program": "dft", "energy_above_hull_meV_per_atom": 35, "magnetic_order": "none"}, "notes_on_the_results": {"notes": ["By Löwdin's projections, Al's p orbital along the axis of Vzz holds 0.52 electrons, and the two across it 0.57 each on average. These counts move charge from anions to cations, so they compare only between sites with like neighbours, and to about 0.03 electron. In our tests an imbalance of under 0.2 electron followed the gradient poorly.", "The remaining notes are on the crystal's structure and ground state.", "Another structure of this formula, one from Alexandria in space group Pm, lies 10 meV per atom below the crystal."]}, "run_times": {"this_property": ["r²SCAN+rVV10 single point with electric field gradients (10 atoms, 144 k-points): 34 s on 4 vCPUs (AMD EPYC).", "r²SCAN+rVV10 single point (10 atoms, 144 k-points): 50 s on 4 vCPUs (AMD EPYC).", "Together these used 5.6 vCPU-minutes."]}}